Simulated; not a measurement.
{"step": "NH2* + O* → NH* + OH*", "face": "tetragonal WSi₂(112)", "about": "Part of a network of reactions for the thermal atomic layer deposition of WSi2 on itself. The slab was cut from the crystal at rev-vdW-DF2's lattice (a = 3.226, c = 7.858 Å), and is 8.4 Å thick, with its lowest 57% of atoms held and Si outermost. In rev-vdW-DF2 it had the lowest surface energy of 19 endings of 9 low-index faces that aren't polar, each in its smallest cell, at chemical potentials midway between those of the film's equilibria with its two neighbouring solids. In rev-vdW-DF2's tests of this slab with Cl, CO and an adatom, a finer k-mesh than the energies' moved an energy of adsorption by up to 0.005 eV (0.3%), a wider cell (where the site was the same) by 0.04 eV (2.4%), and more held layers by 0.09 eV (5.5%), where the percentages are of those energies' mean size. Its outer atoms shift off their symmetric places, in patterns that lie within 0.02 eV a cell of one another. The film is taken to be this form of the crystal, though it may grow in another, or be amorphous.", "method": "Plane-wave PAW DFT in our DFT code. rev-vdW-DF2 made the structures and vibrations, from starts that learned potentials proposed, and r²SCAN+rVV10, optB88-vdW and RPBE are single points on those structures. optB88-vdW is close kin to rev-vdW-DF2, so their agreement shows little, and RPBE has no dispersion, so it binds large fragments too weakly. A star marks what is adsorbed. Each fragment is alone in its cell on a clean face, where a film that grows is crowded and rough. Energies are electronic, with no zero-point energy unless they say so. The slab is W24Si60, with its lowest 48 atoms held, in a cell of 1.24 nm² by 25 Å, with a dipole correction. Its k-mesh is 2×2 shifted for structures and 3×3 for energies, which are extrapolated from a Gaussian smearing of 0.2 eV. Each energy had a search for lower electronic states. rev-vdW-DF2's also tested for a magnet, and the other methods have spin only where it found one. Wavenumbers are with the slab held still, so by the reduced mass the stretch of a bond to one of its atoms is too low, by up to about half where that atom is much the lighter. Reactants and products are each at their lowest found, and apart, from runs that aren't among those timed here. Atoms count as bonded within 1.22 times the sum of their covalent radii plus 0.1 Å, and hollows of different stacking aren't told apart.", "search": "The learned potential PET-MAD began 18 scans and 40 guesses with the bonds half made, and refined the lowest, which it also tried at 24 other places. Another learned potential climbed from 32 copies of the lowest tops. DFT tried 4 of the lowest paths, and a lower one may exist. Moves between sites and conformers are taken to be faster than the step. One calculator jumped between all these structures, which is the likely cause of any warning on its trajectory's energy.", "known_errors": ["Against 15 barriers of small molecules on Ru, Rh, Ir and NiAl, derived from measurements (three are those of functionals that match molecular beams, one of them RPBE), the mean absolute error was 0.41 eV (46% of the mean size) in rev-vdW-DF2, 0.50 (55%) in r²SCAN+rVV10, 0.35 (39%) in optB88-vdW and 0.16 (18%) in RPBE. On average rev-vdW-DF2 put the 7 from the gas 0.56 eV (77%) too low, the 5 splittings on the surface 0.29 eV (31%) too low and the 3 recombinations 0.28 eV (22%) too high. In rev-vdW-DF2, 29 differences between them of over 0.2 eV (0.87 on average) were 58% off, and 86% had the right sign. So rev-vdW-DF2 missed our pass mark (0.2 eV and 25%, with differences under 50% off and 85% right in sign). RPBE met it. Trends between faces are barely tested. No measured case had a halogen, a precursor or a large ligand, or was on Mo or a silicide.", "A random 162 steps were searched again on PET-MAD alone, about three times as hard and from another seed. In rev-vdW-DF2 its top was over 0.1 eV lower (about 14% of a typical barrier) in 24, and that much higher in 11. Only 10 of the lower ones were converged saddles that lead to the products, and those were at most 0.5 eV lower.", "As a test of the program alone, VASP made r²SCAN+rVV10 single points on the same structures for 1099 steps of smaller fragments without spin. Its barriers differed from our DFT code's by a mean 0.004 eV (0.6% of their mean size), and by at most 0.03."], "outcome": "The top is a saddle that was converged on DFT's forces, with a negative curvature along its mode. DFT relaxations from its two sides gave the structures before and after it. Those could stop at 0.05 eV/Å, so either may be a shelf and no true minimum.", "top_above_the_reactants_eV": {"rev-vdW-DF2": 1.15, "r²SCAN+rVV10": 1.28, "optB88-vdW": 1.21, "RPBE": 1.21, "range": "0.13 eV, 11% of their mean size (0.13 eV without RPBE)"}, "reaction_energy_eV": {"rev-vdW-DF2": 0.04, "r²SCAN+rVV10": 0.14, "optB88-vdW": 0.09, "RPBE": 0.09, "range": "0.10 eV, of values near zero (0.10 eV without RPBE)", "signs": "agree"}, "rates": {"about": "By transition-state theory, at kT/h over the highest in free energy of the top and the two sides, with no tunnelling, diffusion or count of equivalent paths. Where two fragments meet, a constant is per site, and is to be multiplied by both coverages. The adsorbate's atoms vibrate harmonically on a rigid slab, with imaginary modes and those under 50 cm⁻¹ raised to that, which understates the entropy of what is loosely bound.", "°C": [200, 300, 400], "forward": {"rev-vdW-DF2_zero_point_change_to_the_top_eV": -0.09, "rev-vdW-DF2_prefactor_over_the_top_at_300_°C_per_s": "1.1e+12", "log10_rate_constant_per_s": {"rev-vdW-DF2": [0.9, 2.8, 4.1], "r²SCAN+rVV10": [-0.5, 1.6, 3.2], "optB88-vdW": [0.2, 2.2, 3.7], "RPBE": [0.2, 2.2, 3.7], "range": [1.4, 1.2, 0.9], "range_without_RPBE": [1.4, 1.2, 0.9]}}, "backward": {"rev-vdW-DF2_zero_point_change_to_the_top_eV": -0.11, "rev-vdW-DF2_prefactor_over_the_top_at_300_°C_per_s": "3.6e+12", "log10_rate_constant_per_s": {"rev-vdW-DF2": [1.9, 3.8, 5.1], "r²SCAN+rVV10": [1.6, 3.5, 4.9], "optB88-vdW": [1.7, 3.6, 4.9], "RPBE": [1.7, 3.6, 5.0], "range": [0.3, 0.3, 0.2], "range_without_RPBE": [0.3, 0.3, 0.2]}}}, "in_rev-vdW-DF2": {"apart": {"NH2*": "N to 1 Si", "O*": "O to 2 Si", "NH*": "N to 2 Si and 1 W", "OH*": "O to 1 Si"}, "along_the_path": {"before": {"eV_against_the_top_on_the_structures_mesh": -0.25, "parting_N1–H3_Å": 1.03, "forming_H3–O4_Å": 2.55, "bonded": "N to 1 Si and 1 W; O to 1 Si"}, "top": {"eV_against_the_top_on_the_structures_mesh": 0.0, "parting_N1–H3_Å": 1.24, "forming_H3–O4_Å": 1.36, "bonded": "N to 1 Si and 1 W; O to 1 Si"}, "after": {"eV_against_the_top_on_the_structures_mesh": -0.57, "parting_N1–H3_Å": 2.52, "forming_H3–O4_Å": 0.98, "bonded": "N to 1 Si and 1 W; O to 1 Si"}}, "at_the_top": {"bonds_to_the_slab_Å": {"N1–Si(s)": [1.77], "N1–W(s)": [2.32], "O4–Si(s)": [1.61]}, "own_bonds_Å": {"N1–H2": 1.03, "N1–H3": 1.24}, "bader_charge_e": -2.04, "bader_charges_e": {"N1": -1.53, "H2": 0.36, "H3": 0.54, "O4": -1.41}, "work_function_eV": {"clean": 4.63, "with_it": 4.94}, "d_band_centre_of_the_bonded_atoms_when_clean_eV": -0.31, "largest_move_of_a_slab_atom_Å": 0.39, "wavenumbers_cm-1": "1129i 151 250 309 415 677 759 767 944 1354 1504 3336", "structure_Å": "N1 0.00 0.00 0.95; H2 -0.81 0.54 1.28; H3 0.96 0.59 1.46; O4 1.88 1.57 1.70; W(s) 0.57 0.59 -1.22; Si(s) -0.55 -1.37 -0.02; Si(s) 2.36 2.06 0.24"}}, "doubts": ["Some of these results are doubtful; see the notes after them."], "notes_on_the_results": {"doubts": ["O* moves distant atoms of the slab by up to 0.49 Å, so its energy may include a change of the face itself."]}, "run_times": ["a search for a fragment's poses with the learned potential PET-MAD (87 atoms): 119 s on 16 vCPUs (AMD EPYC).", "a search for a step's saddles with the learned potential PET-MAD (88 atoms): 757 s on 16 vCPUs (AMD EPYC).", "rev-vdW-DF2 search for a saddle and its ends in our DFT code, with the learned potential PET-MAD choosing the steps, 2 runs (88 atoms): 370 to 746 s each on 16 vCPUs (AMD EPYC, Intel Xeon).", "rev-vdW-DF2 relaxation of a slab in our DFT code (84 atoms): 26 s on 16 vCPUs (AMD EPYC).", "rev-vdW-DF2 single point on a slab in our DFT code, with a search for lower electronic states, 3 runs (84 to 88 atoms): 16 to 171 s each on 16 vCPUs (AMD EPYC).", "r²SCAN+rVV10 single point on a slab in our DFT code, with a search for lower electronic states, 2 runs (84 to 88 atoms): 82 to 103 s each on 16 vCPUs (AMD EPYC).", "optB88-vdW single point on a slab in our DFT code, with a search for lower electronic states, 2 runs (84 to 88 atoms): 29 to 84 s each on 16 vCPUs (AMD EPYC, Intel Xeon).", "RPBE single point on a slab in our DFT code, with a search for lower electronic states, 2 runs (84 to 88 atoms): 19 to 30 s each on 16 vCPUs (AMD EPYC).", "searches for saddles and their ends with a learned potential, and not DFT (88 atoms): 44 s on one shared H100.", "rev-vdW-DF2 force constants of an adsorbate by finite differences in our DFT code (88 atoms): 301 s on 16 vCPUs (AMD EPYC)."]}